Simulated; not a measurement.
{"material": "amorphous Ni₆₃Si₂₀B₁₇", "nominal_atomic_percent": {"B": 17.0, "Ni": 63.0, "Si": 20.0}, "how_its_cells_were_made": "The learned potential PET-MAD-S 1.6 cooled 6 melts of about 100 atoms (starting temperature 2300 to 2600 K) at 64 to 71 K/ps, with its pressure corrected to DFT's, to 45% of their starting temperature, and then to 300 K in a few ps. VASP, in r²SCAN at one k-point, without spin, then relaxed each glass's atoms and volume at 0 K. So fast a quench leaves more disorder than a real glass has, and the composition may really crystallise or unmix.", "cell": "Number 5 of 6. One cell's values scatter about the glass's.", "atoms_in_the_cell": {"B": 16, "Ni": 62, "Si": 20}, "structure": {"method": "A learned potential's quench, relaxed in r²SCAN by VASP.", "cubic_cell_side_angstrom": 9.939, "positions_angstrom": {"B": [[7.34, 4.72, 1.08], [3.27, 2.92, 8.09], [7.23, 3.15, 8.03], [1.63, 0.22, 0.29], [6.0, 6.89, 6.53], [5.4, 7.3, 0.44], [0.06, 4.31, 3.35], [5.2, 0.13, 3.88], [4.17, 4.29, 8.69], [5.52, 6.19, 3.53], [2.8, 5.11, 4.69], [4.98, 5.49, 7.53], [6.78, 4.44, 3.06], [5.49, 0.92, 6.7], [4.48, 8.29, 8.95], [7.23, 8.16, 5.65]], "Ni": [[8.48, 9.7, 6.77], [0.22, 9.76, 8.81], [6.8, 0.06, 4.97], [2.19, 4.27, 2.89], [9.02, 9.71, 3.63], [0.53, 2.2, 3.26], [0.08, 5.5, 7.78], [6.91, 4.87, 6.98], [9.91, 7.36, 9.6], [7.66, 2.78, 0.05], [2.45, 2.29, 1.34], [9.75, 3.61, 9.15], [4.12, 9.69, 5.78], [8.4, 5.82, 2.98], [4.58, 4.18, 3.46], [3.92, 7.39, 7.18], [3.64, 0.09, 0.74], [6.08, 4.46, 9.27], [5.88, 3.32, 1.57], [6.82, 2.24, 3.54], [4.65, 5.71, 5.42], [4.29, 2.53, 9.74], [6.16, 6.87, 8.59], [1.87, 6.09, 1.1], [4.51, 1.47, 2.56], [4.21, 0.24, 8.24], [4.88, 1.88, 4.98], [7.08, 2.14, 6.21], [9.13, 7.55, 4.84], [6.12, 8.91, 7.2], [0.93, 6.03, 3.76], [2.88, 2.04, 6.4], [5.14, 3.1, 7.29], [2.05, 1.53, 8.77], [0.16, 1.67, 0.59], [6.67, 9.93, 2.47], [6.02, 9.07, 9.86], [3.95, 6.18, 9.48], [6.52, 1.24, 8.39], [5.4, 7.96, 4.71], [3.13, 4.67, 6.94], [0.48, 1.36, 6.63], [1.7, 6.3, 6.01], [9.28, 5.37, 0.84], [5.43, 7.93, 2.27], [2.42, 8.51, 9.14], [8.06, 0.36, 0.17], [9.01, 3.43, 6.82], [8.34, 3.86, 4.54], [0.57, 8.0, 7.27], [2.07, 0.54, 4.68], [5.6, 5.67, 1.59], [7.03, 6.13, 4.9], [8.13, 7.05, 7.05], [3.51, 6.48, 3.23], [1.24, 8.42, 3.49], [1.17, 3.87, 5.17], [3.59, 9.13, 3.23], [0.05, 9.32, 1.33], [7.51, 7.19, 0.87], [2.22, 4.3, 9.33], [8.54, 3.51, 2.17]], "Si": [[8.84, 1.61, 8.33], [8.86, 1.64, 4.94], [6.04, 3.84, 5.12], [5.92, 1.23, 0.7], [1.93, 6.46, 8.41], [0.4, 9.28, 5.47], [7.46, 7.95, 3.34], [8.1, 5.59, 8.94], [8.49, 1.31, 2.15], [1.25, 3.38, 7.42], [1.85, 0.39, 2.4], [9.36, 5.51, 5.63], [2.91, 2.57, 4.09], [3.32, 7.82, 1.3], [9.91, 7.23, 2.02], [2.21, 9.76, 7.12], [8.06, 8.5, 8.8], [2.92, 7.88, 5.02], [0.79, 3.76, 1.24], [3.76, 4.35, 1.19]]}}, "density": {"method": "The volume that VASP's r²SCAN gave after the learned potential's quench.", "known_error": "Against 31 measured amorphous metals it was 3% high on average, and its root-mean-square error in a change was 9%.", "g_per_cm3": 7.4}, "resistivity": {"method": "Calculated by the Kubo–Greenwood formula, in r²SCAN without spin, by our plane-wave PAW DFT code, at 500 eV on a shifted 3×3×3 mesh. The formula's delta function is broadened to a half-width of 0.1 eV at 1/e of its height. The conductivity is averaged over the axes. The structure is VASP's relaxed one, with no thermal motion, so the temperature enters only by the Fermi function. Spin–orbit coupling, localisation beyond the cell, and a real sample's impurities, voids and surfaces are left out.", "known_error": "It narrowly missed our bar on 93 measured amorphous metals with under 40% of Mn, Fe and Co. It was about 10% low on average, and the root-mean-square error of the logarithm was 26% (32% among films), against 53% for one constant. By a split made afterwards, the 71 that are based on transition metals give 21% against 28%, with 83% of clearly different pairs in the right order, where our bar is 85%. All ten that measure over 300 µΩ cm came out at 0.4 to 0.7 of that. Only one of the 93 held nitrogen, and none was a boride or phosphide of an early transition metal.", "at_300_k_microohm_cm": 177.0, "at_other_broadenings_microohm_cm": {"0.05 eV": 178.0, "0.2 eV": 167.0, "0.4 eV": 165.0}, "notes_on_the_results": {"cautions": ["Among the checked alloys that were calculated at 100 to 200 µΩ cm, one constant did as well as this method (22%), so a small difference from another such alloy may not be real."]}}, "density_of_states": {"method": "Our sums over the same levels, in r²SCAN without spin, by our plane-wave PAW DFT code, each broadened by exp(−x²/s²) with s = 0.15 eV, and counting both spins.", "known_error": "It wasn't checked against measurements. A measured Sommerfeld coefficient is larger than the bare one, by the electrons' coupling to vibrations and spins.", "at_the_fermi_level_per_ev_and_atom": 0.41}, "run_times": ["r²SCAN ground state and Kubo–Greenwood sums in our DFT code (98 atoms): 143 s on 16 vCPUs (AMD EPYC)."]}